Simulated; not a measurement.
{"formula": "BaPd2In", "space_group": "R-3m", "property": "Bader charges", "method": {"name": "r²SCAN, with Bader's analysis of the density", "program": "our DFT code", "known_error": "In our tests on over 100 crystals, our DFT code's and VASP's mean charges of an element differed by 0.01 e in the median, and by about 0.3 e at most, in perchlorates, where our DFT code's match a calculation with all the electrons."}, "notes": ["A Bader charge is not an oxidation state: in a salt it's usually smaller, and in an alloy it also counts how the atoms share the space.", "Our own script averages the atoms' charges, and gives any maximum of the density on a bond between two like atoms of a non-metal or metalloid to those atoms.", "Electrons between the atoms, as in an electride, count as an atom's unless the density has a maximum there."], "values": {"mean_charges_e": {"Ba": 1.27, "Pd": -0.77, "In": 0.27}, "mean_basin_volumes_Å3": {"Ba": 29.2, "Pd": 25.3, "In": 24.1}}, "structure": {"cell": {"a": 4.66, "c": 16.583}, "sites": [["Ba", "3a", 0, 0, 0], ["Pd", "6c", 0, 0, 0.1946], ["In", "3b", 0, 0, 0.5]], "relaxed_in": "r²SCAN", "starting_structure": "a calculated one from the Alexandria database"}, "ground_state": {"method": "r²SCAN", "program": "our DFT code", "energy_above_hull_meV_per_atom": 10, "magnetic_order": "none"}, "notes_on_the_results": {"notes": ["The remaining notes are on the crystal's structure and ground state.", "The crystal lies 10 meV per atom above another structure of this formula, one from OQMD in space group Pmmn."]}, "run_times": {"this_property": ["Our DFT code, r²SCAN single point with Bader charges (4 atoms, 1,960 k-points): 23 s on 4 vCPUs (AMD EPYC)."]}}